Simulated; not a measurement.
{"step": "Ru(C2H5)Cp(CO)2* → Ru(C2H5)Cp(CO)* + CO*", "covered_by": "CO*, 15 in the cell, or 8.9 a nm²", "abbreviations": {"Cp": "cyclopentadienyl, C5H5"}, "face": "Ru(10-15)", "about": "Part of a network of reactions for the thermal atomic layer deposition of Ru on itself. The slab was cut from the crystal at rev-vdW-DF2's lattice (a = 2.711, c = 4.276 Å), and is 7.2 Å thick, with its lowest 50% of atoms held. It has narrow (0001) terraces, between steps of both close-packed sorts. In rev-vdW-DF2's tests of this slab with Cl, CO and an adatom, a finer k-mesh than the energies' moved an energy of adsorption by up to 0.01 eV (0.6%), a wider cell (where the site was the same) by 0.01 eV (0.6%), and more held layers by 0.13 eV (7.0%), where the percentages are of those energies' mean size.", "method": "Plane-wave PAW DFT in our DFT code. rev-vdW-DF2 made the structures and vibrations, from starts that learned potentials proposed, and r²SCAN+rVV10, optB88-vdW and RPBE are single points on those structures. optB88-vdW is close kin to rev-vdW-DF2, so their agreement shows little. RPBE has no dispersion, so it binds large fragments too weakly, to the slab and to each other. A star marks what is adsorbed. Energies are electronic, with no zero-point energy unless they say so. PET-MAD ran with D3 dispersion. The slab is Ru100, with its lowest 50 atoms held, in a cell of 1.69 nm² by 25 Å, with a dipole correction. Its k-mesh is 2×2 shifted for structures and 2×2 shifted for energies, which are extrapolated from a Gaussian smearing of 0.2 eV. Each energy had a search for lower electronic states. rev-vdW-DF2's also tested for a magnet, and the other methods have spin only where it found one. In a bond or a structure the slab's atoms are marked (s) and the layer's (l), and z is from the slab's highest atom under the layer alone. Atoms count as bonded within 1.22 times the sum of their covalent radii plus 0.1 Å, and hollows of different stacking aren't told apart. Wavenumbers are with the slab held still, so by the reduced mass the stretch of a bond to one of its atoms is too low, by up to about half where that atom is much the lighter. The layer is held still too, so the stretch of a heavy atom's bond to one of its light atoms can be several times too low. The layer's copies are spectators, and whatever the equation names is added to them. Every structure has that same count, which stay whole on the slab but are arranged anew, and its energy is taken against the layer alone, as its own search arranged it, which needn't be the lowest way. What is added can squeeze the spectators into the rest of a small cell, which can cost more than on a wide face at this coverage. Only a metal atom that is added, bare or in a complex, may bond to spectators, and not if one of its ligands is their like. Any other bond to one counts as another species, and so as another step. Whether such a layer would form, or last at a process's temperature, isn't tested here. Each reactant and product is at its lowest found, in a cell of its own with the whole layer. But Ru(C2H5)Cp(CO)2* was sought by landing the free molecule, so a lower form may lie behind a barrier. A path may pass through such a form, and the values still count from the given one.", "the_layer_alone_in_rev-vdW-DF2": {"copies_by_their_bonds": {"C to 2 Ru": 7, "C to 1 Ru": 3, "C to 3 Ru": 3, "C to 4 Ru; O to 1 Ru": 1, "C to 3 Ru; O to 1 Ru": 1}}, "search": "The learned potential PET-MAD began 18 scans and 40 guesses with the bonds half made, tried tops in 96 further arrangements of the spectators, and refined the lowest. Another search began from a low pose of Ru(C2H5)Cp(CO)2* that DFT had relaxed. DFT tried only the lowest few paths, and a lower one may exist. Moves between sites, of the spectators too, are taken to be faster than the step.", "known_errors": ["Against 15 barriers of small molecules on Ru, Rh, Ir and NiAl, derived from measurements (three are those of functionals that match molecular beams, one of them RPBE), the mean absolute error was 0.41 eV (46% of the mean size) in rev-vdW-DF2, 0.50 (55%) in r²SCAN+rVV10, 0.35 (39%) in optB88-vdW and 0.16 (18%) in RPBE. On average rev-vdW-DF2 put the 7 from the gas 0.56 eV (77%) too low, the 5 splittings on the surface 0.29 eV (31%) too low and the 3 recombinations 0.28 eV (22%) too high. In rev-vdW-DF2, 29 differences between them of over 0.2 eV (0.87 on average) were 58% off, and 86% had the right sign. So rev-vdW-DF2 missed our pass mark (0.2 eV and 25%, with differences under 50% off and 85% right in sign). RPBE met it. Trends between faces are barely tested. No measured case had a halogen, a precursor or a large ligand, or was on Mo or a silicide.", "In all 26 whole reactions that were checked against tabulated enthalpies (of metal halides, carbonyls and RuO₄), all four methods put the way from the gaseous precursor to the film too far uphill, by a mean 1.6 to 1.9 eV a molecule (47% to 57% of the mean size). Their spread doesn't show this error, and how it's shared among the steps is unknown.", "That check is of clean faces. Among spectators only two values were checked, water's binding among O on Ru and CO's barrier to burning among O on Rh (with 0.44 of a layer, against the measured 0.5), and the mean absolute error was 0.18 eV (20% of the mean size) in rev-vdW-DF2, 0.33 (37%) in r²SCAN+rVV10, 0.18 (21%) in optB88-vdW and 0.27 (30%) in RPBE. These are too few for a pass.", "A lower arrangement may exist. A fragment that is no step's reactant has seldom had such a start.", "Of 161 random states and tops on covered faces, a search twice as long from another seed found one lower by over 0.1 eV for 29 (18%), by 1.12 eV at most, and only a higher one for 25. It found one for 1 of the 2 that had none.", "In 14 random cases with no spin in the narrower cells, VASP's r²SCAN+rVV10 gave the saddles' heights over their two ends within 0.008 eV of this program's on average (1.0% of their mean size), and 0.04 eV at worst."], "outcome": "The top is a saddle that was converged on DFT's forces, with a negative curvature along its mode. DFT relaxations from its two sides gave the structures before and after it. Those could stop at 0.05 eV/Å, so either may be a shelf and no true minimum.", "top_above_the_reactants_eV": {"covered": {"rev-vdW-DF2": 0.44, "r²SCAN+rVV10": 0.49, "optB88-vdW": 0.36, "RPBE": 0.08, "range": "0.41 eV, 120% of their mean size (0.13 eV without RPBE)"}}, "top_above_the_free_molecule_eV": {"covered": {"r²SCAN+rVV10": -2.88, "optB88-vdW": -2.04, "RPBE": 1.68, "signs": "differ, but only by RPBE's"}, "clean": {"rev-vdW-DF2": -3.19, "r²SCAN+rVV10": -3.74, "optB88-vdW": -3.13, "RPBE": -0.68}}, "rise_of_the_top_from_the_clean_face_eV": {"r²SCAN+rVV10": 0.86, "optB88-vdW": 1.09, "RPBE": 2.36, "signs": "agree"}, "rates": {"about": "By transition-state theory, at kT/h over the highest in free energy of the top and the two sides, with no tunnelling, diffusion or count of equivalent paths. Where two fragments meet, a constant is per site, and is to be multiplied by both coverages. The adsorbate's atoms vibrate harmonically on a rigid slab, with imaginary modes and those under 50 cm⁻¹ raised to that, which understates the entropy of what is loosely bound. They leave out the layer's own vibrations and the entropy of its arrangements. The products apart have no energy here, so no rise to them is counted.", "°C": [200, 300, 400], "forward": {"rev-vdW-DF2_zero_point_change_to_the_top_eV": -0.01, "rev-vdW-DF2_prefactor_over_the_top_at_300_°C_per_s": "1.5e+13", "log10_rate_constant_per_s": {"rev-vdW-DF2": [8.6, 9.4, 10.0], "r²SCAN+rVV10": [8.1, 9.0, 9.6], "optB88-vdW": [9.4, 10.1, 10.6], "RPBE": [12.4, 12.5, 12.7], "range": [4.3, 3.5, 3.1], "range_without_RPBE": [1.3, 1.1, 1.0]}}, "from_the_gas": {"about": "Of an ideal gas that is trapped at every collision, and then either leaves or takes this step, on 15 sites a nm². It assumes a free way to where the path begins, which may be a ready hole in the layer, so the real chance may be orders of magnitude lower.", "collisions_per_site_and_s_at_10_Pa": [5100.0, 4600.0, 4300.0], "log10_chance_per_collision_if_the_way_in_is_free": {"rev-vdW-DF2": [0.0, 0.0, 0.0], "r²SCAN+rVV10": [0.0, 0.0, 0.0], "optB88-vdW": [0.0, 0.0, 0.0], "RPBE": [-25.8, -22.6, -20.3], "range": [25.8, 22.6, 20.3], "range_without_RPBE": [0.0, 0.0, 0.0]}}}, "in_rev-vdW-DF2": {"apart": {"Ru(C2H5)Cp(CO)2*": "Ru to 3 Ru; C to 3 Ru; O to 1 Ru (×2); C to 2 Ru"}, "along_the_path": {"before": {"eV_against_the_top_on_the_structures_mesh": -0.19, "parting_Ru1–C19_Å": 2.13, "bonded": "Ru to 3 Ru; C to 3 Ru (×2); O to 1 Ru (×2)"}, "top": {"eV_against_the_top_on_the_structures_mesh": 0.0, "parting_Ru1–C19_Å": 2.84, "bonded": "Ru to 2 Ru; C to 3 Ru; C to 1 Ru; O to 1 Ru"}, "after": {"eV_against_the_top_on_the_structures_mesh": -0.01, "parting_Ru1–C19_Å": 2.93, "bonded": "Ru to 2 Ru; C to 3 Ru; C to 1 Ru; O to 1 Ru"}}, "at_the_top": {"bonds_to_the_slab_Å": {"Ru1–Ru(s)": [2.69, 2.78], "C19–Ru(s)": [2.03, 2.07, 2.25], "C21–Ru(s)": [2.17], "O22–Ru(s)": [2.22]}, "own_bonds_Å": {"Ru1–C2": 2.19, "C2–C5": 1.51, "Ru1–C9": 2.24, "Ru1–C11": 2.36, "C9–C11": 1.43, "Ru1–C13": 2.38, "C11–C13": 1.42, "Ru1–C15": 2.28, "C13–C15": 1.42, "Ru1–C17": 2.21, "C9–C17": 1.44, "C15–C17": 1.43, "C19–O20": 1.21, "Ru1–C21": 1.91, "C21–O22": 1.23}, "bader_charge_e": -0.3, "bader_charges_e": {"Ru1": 0.66, "C2": -0.14, "C5": 0.04, "C9": -0.08, "C11": -0.07, "C13": -0.07, "C15": -0.07, "C17": -0.09, "C19": 0.51, "O20": -1.05, "C21": 0.54, "O22": -1.09}, "work_function_eV": {"the_layer_alone": 6.63, "with_it": 5.65}, "wavenumbers_cm-1": "31 63 68 90 102 114 130 150 168 205 212 229 234 270 277 277 307 324 329 357 407 433 444 466 502 558 569 721 810 819 828 844 873 898 930 935 943 999 1003 1013 1054 1063 1120 1125 1200 1247 1346 1353 1369 1408 1410 1421 1437 1449 1522 1583 2903 2951 2987 3008 3031 3155 3160 3177 3191 3199", "to_the_nearest_spectators_Å": ["H12–O(l) 2.26", "H10–O(l) 2.28", "H7–O(l) 2.34"], "structure_Å": "Ru1 0.00 0.00 2.11; C2 1.69 1.25 2.71; H3 2.23 1.44 1.77; H4 1.19 2.19 3.01; C5 2.62 0.71 3.77; H6 3.14 -0.20 3.44; H7 3.39 1.46 3.99; H8 2.12 0.48 4.72; C9 -1.32 -1.40 3.27; H10 -1.51 -2.41 2.94; C11 -2.16 -0.28 3.02; H12 -3.10 -0.30 2.46; C13 -1.60 0.85 3.66; H14 -1.99 1.87 3.63; C15 -0.41 0.44 4.32; H16 0.23 1.08 4.91; C17 -0.22 -0.96 4.08; H18 0.58 -1.59 4.48; C19 -0.80 2.40 0.81; O20 -0.99 3.06 1.81; C21 1.41 -0.94 1.23; O22 2.58 -1.30 1.19; Ru(s) -1.41 0.64 -0.09; Ru(s) -0.12 -1.61 -0.15; Ru(s) -0.05 2.97 -0.99; Ru(s) -2.69 3.16 -0.16; Ru(s) 2.46 -1.78 -0.98; O(l) -3.53 1.22 0.85; O(l) 0.30 -3.78 2.77; O(l) 5.29 1.09 2.66"}}, "notes": ["Ru(C2H5)Cp(CO)2* is bound differently on the clean face (Ru to 4 Ru; C to 1 Ru (×4); O to 1 Ru (×2); C to 3 Ru), so the two faces' values are of unlike states.", "In RPBE the reactant lies above the free molecule at this structure, so barriers and rates from that state mean little there."], "doubts": ["The barrier to getting through the layer from the gas has no estimate here, and may be what limits this step.", "Some of these results are doubtful; see the notes after them."], "notes_on_the_results": {"doubts": ["On a rigid slab the saddle has no imaginary mode, so its lowest one is left out of the rates."]}, "run_times": ["a search for a fragment's layers with the learned potential PET-MAD (170 atoms): 7,143 s on 16 vCPUs (AMD EPYC).", "anneals by molecular dynamics, and relaxations with a learned potential, and not DFT (130 atoms): 87 s on one shared H100.", "relaxations with a learned potential, and not DFT (130 atoms): 2 s on one shared H100.", "rev-vdW-DF2 relaxation of a slab in our DFT code, 4 runs (130 atoms): 490 to 1,223 s each on 16 vCPUs (Intel Xeon).", "rev-vdW-DF2 single point on a slab in our DFT code, with a search for lower electronic states, 3 runs (130 to 152 atoms): 95 to 1,006 s each on 16 vCPUs (AMD EPYC, Intel Xeon).", "a search for a fragment's poses with the learned potential PET-MAD (122 atoms): 2,779 s on 16 vCPUs (AMD EPYC).", "a search for a step's saddles with the learned potential PET-MAD, 3 runs (122 to 152 atoms): 951 to 4,163 s each on 16 vCPUs (AMD EPYC, Intel Xeon).", "a search for a fragment's poses among spectators with the learned potential PET-MAD (152 atoms): 3,620 s on 16 vCPUs (Intel Xeon).", "rev-vdW-DF2 search for a saddle and its ends in our DFT code, with the learned potential PET-MAD choosing the steps, 2 runs (152 atoms): 2,759 to 3,019 s each on 16 vCPUs (AMD EPYC).", "r²SCAN+rVV10 single point on a slab in our DFT code, with a search for lower electronic states, 2 runs (130 to 152 atoms): 381 to 406 s each on 16 vCPUs (AMD EPYC, Intel Xeon).", "optB88-vdW single point on a slab in our DFT code, with a search for lower electronic states, 2 runs (130 to 152 atoms): 94 to 102 s each on 16 vCPUs (AMD EPYC).", "RPBE single point on a slab in our DFT code, with a search for lower electronic states, 2 runs (130 to 152 atoms): 64 to 90 s each on 16 vCPUs (AMD EPYC, Intel Xeon).", "rev-vdW-DF2 force constants of an adsorbate by finite differences in our DFT code, 4 runs (152 atoms): 1,424 to 2,478 s each on 16 vCPUs (AMD EPYC, Intel Xeon)."]}